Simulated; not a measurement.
{"series": "the dangling bonds of one stack, in a stack of nitrided SiO₂ on the polar faces of 4H-SiC", "what_changes": "its site", "about": "These values are gathered from the members' own records, and the series may have further members that aren't given here. A pair of members is compared in the methods that have both. The methods disagree on it if two put it in opposite orders, each by more than any stated margin, and it's otherwise too close to tell if one is within that margin. Signs are counted likewise. A percentage is null where the mean size is within the margin. Agreement between methods doesn't show that they're right.", "quantities": [{"quantity": "the level +1/0, in eV over the valence edge of 4H-SiC", "methods_and_checks": ["Plane-wave PAW DFT, with waves that fade out about a cutoff of 510 eV and end at 561, the one k-point (¼, ¼, ¼) and 0.01 eV of Gaussian smearing. The meta-GGA r²SCAN and the screened hybrid HSE06 each relaxed all the atoms, at a fixed lattice. Each cell is a periodic stack of 200 to 350 atoms or so, and a charge's images are corrected for in a model of layered dielectrics. Each charge has the lowest form that a search found near that site with the charge kept at the defect. Where a level lies outside the stack's gap, one of its charges is only metastable, and may lie several eV over a form that gives its carrier to the bands. A layer's band edges are calculated apart, in the same functional on a k-mesh, and lined up by the potential at its inner atoms. They are the bulk material's, and lack a thin layer's confinement, though a monolayer's are those of the lone sheet. A crystal's have r²SCAN's shift from spin–orbit coupling, which nothing else has, and a glass's lie in the tails of its bands. Against 10 measured levels of dangling bonds at Si and SiC under SiO₂, HSE06 was 0.58 eV off on average (28% of the gap). That failed our check, as it did no better between like cases than predicting no change. On Si its +1/0 levels were on average 0.31 eV too low (28%), and its 0/−1 levels 0.13 eV too high (12%). On SiC those of a C adatom over a second-layer C, which may not be the measured centre, were 2.01 eV too high (62%). On the hollow site, which was tried afterwards, its +1/0 level was 0.43 eV too low (13%), and its 0/−1 level 0.92 eV too high (28%). Against 46 measured levels of main-group defects in bulk crystals, placed in the middle of such stacks' channels, HSE06 gave a value for 43, and was 0.13 eV off on average (7% of the gap). That missed our marks, but beat predicting no change between like cases. Against 24 measured levels of transition metals placed likewise, HSE06 was 0.18 eV off on average (13% of the gap). That passed our check. Against 9 measured levels in insulators, which are less surely assigned, HSE06 gave a value for 7, and was 0.54 eV off on average (8% of the insulator's calculated gap), mostly too low. That missed our marks, but beat predicting no change between like cases. Against 36 measured valence offsets at insulators, HSE06 was 0.73 eV off on average (36% of their size), mostly too low. That missed our marks, but beat predicting no change between like cases. HSE06's isotropic hyperfine couplings were a median of 22% from 9 measured ones. That missed our marks, but beat predicting no change between like cases."], "members": [{"member": "a dangling bond on C, backed by three Si (a C adatom over a second-layer C), 0.4 Å into the amorphous SiO₂ from interface 1, the Si face, (0001), of 4H-SiC under nitrided SiO₂ (at H182)", "HSE06": 2.53, "HISS": 2.89, "TASK": 2.09, "r²SCAN": 2.06}, {"member": "a dangling bond on C, backed by three Si, 1.0 Å into the 4H-SiC from interface 2, the C face, (000-1), of 4H-SiC under nitrided SiO₂ (at H184)", "HSE06": -0.21, "HISS": -0.18, "TASK": -0.36}, {"member": "a dangling bond on Si, backed by three C, 0.7 Å into the 4H-SiC from interface 1, the Si face, (0001), of 4H-SiC under nitrided SiO₂ (at H183)", "HSE06": 1.54, "HISS": 1.82, "TASK": 1.16, "r²SCAN": 1.07}], "agreement": {"margin": 0.05, "HISS against HSE06": {"on_each_member's_sign": {"agree": 3, "disagree": 0}, "on_each_pair's_order": {"agree": 3, "disagree": 0}, "mean_difference": 0.223, "mean_absolute_difference_as_percent_of_the_mean_size": 15.7, "mean_absolute_difference_in_changes_between_members_as_percent_of_their_mean_size": 12.0}, "TASK against HSE06": {"on_each_member's_sign": {"agree": 3, "disagree": 0}, "on_each_pair's_order": {"agree": 3, "disagree": 0}, "mean_difference": -0.323, "mean_absolute_difference_as_percent_of_the_mean_size": 22.7, "mean_absolute_difference_in_changes_between_members_as_percent_of_their_mean_size": 10.6}, "r²SCAN against HSE06": {"on_each_member's_sign": {"agree": 2, "disagree": 0}, "on_each_pair's_order": {"agree": 1, "disagree": 0}, "mean_difference": -0.47, "mean_absolute_difference_as_percent_of_the_mean_size": 23.1, "mean_absolute_difference_in_changes_between_members_as_percent_of_their_mean_size": 0.0}}}, {"quantity": "the level 0/−1, in eV over the valence edge of 4H-SiC", "methods_and_checks": ["Plane-wave PAW DFT, with waves that fade out about a cutoff of 510 eV and end at 561, the one k-point (¼, ¼, ¼) and 0.01 eV of Gaussian smearing. The meta-GGA r²SCAN and the screened hybrid HSE06 each relaxed all the atoms, at a fixed lattice. Each cell is a periodic stack of 200 to 350 atoms or so, and a charge's images are corrected for in a model of layered dielectrics. Each charge has the lowest form that a search found near that site with the charge kept at the defect. Where a level lies outside the stack's gap, one of its charges is only metastable, and may lie several eV over a form that gives its carrier to the bands. A layer's band edges are calculated apart, in the same functional on a k-mesh, and lined up by the potential at its inner atoms. They are the bulk material's, and lack a thin layer's confinement, though a monolayer's are those of the lone sheet. A crystal's have r²SCAN's shift from spin–orbit coupling, which nothing else has, and a glass's lie in the tails of its bands. Against 10 measured levels of dangling bonds at Si and SiC under SiO₂, HSE06 was 0.58 eV off on average (28% of the gap). That failed our check, as it did no better between like cases than predicting no change. On Si its +1/0 levels were on average 0.31 eV too low (28%), and its 0/−1 levels 0.13 eV too high (12%). On SiC those of a C adatom over a second-layer C, which may not be the measured centre, were 2.01 eV too high (62%). On the hollow site, which was tried afterwards, its +1/0 level was 0.43 eV too low (13%), and its 0/−1 level 0.92 eV too high (28%). Against 46 measured levels of main-group defects in bulk crystals, placed in the middle of such stacks' channels, HSE06 gave a value for 43, and was 0.13 eV off on average (7% of the gap). That missed our marks, but beat predicting no change between like cases. Against 24 measured levels of transition metals placed likewise, HSE06 was 0.18 eV off on average (13% of the gap). That passed our check. Against 9 measured levels in insulators, which are less surely assigned, HSE06 gave a value for 7, and was 0.54 eV off on average (8% of the insulator's calculated gap), mostly too low. That missed our marks, but beat predicting no change between like cases. Against 36 measured valence offsets at insulators, HSE06 was 0.73 eV off on average (36% of their size), mostly too low. That missed our marks, but beat predicting no change between like cases. HSE06's isotropic hyperfine couplings were a median of 22% from 9 measured ones. That missed our marks, but beat predicting no change between like cases."], "members": [{"member": "a dangling bond on C, backed by three Si (a C adatom over a second-layer C), 0.4 Å into the amorphous SiO₂ from interface 1, the Si face, (0001), of 4H-SiC under nitrided SiO₂ (at H182)", "HSE06": 3.19, "HISS": 3.75, "TASK": 2.79, "r²SCAN": 2.77}, {"member": "a dangling bond on C, backed by three Si, 1.0 Å into the 4H-SiC from interface 2, the C face, (000-1), of 4H-SiC under nitrided SiO₂ (at H184)", "HSE06": 1.71, "HISS": 2.13, "TASK": 1.33, "r²SCAN": 1.33}, {"member": "a dangling bond on Si, backed by three C, 0.7 Å into the 4H-SiC from interface 1, the Si face, (0001), of 4H-SiC under nitrided SiO₂ (at H183)", "HSE06": 2.83, "HISS": 3.31, "TASK": 2.61, "r²SCAN": 2.44}], "agreement": {"margin": 0.05, "HISS against HSE06": {"on_each_member's_sign": {"agree": 3, "disagree": 0}, "on_each_pair's_order": {"agree": 3, "disagree": 0}, "mean_difference": 0.487, "mean_absolute_difference_as_percent_of_the_mean_size": 18.9, "mean_absolute_difference_in_changes_between_members_as_percent_of_their_mean_size": 9.5}, "TASK against HSE06": {"on_each_member's_sign": {"agree": 3, "disagree": 0}, "on_each_pair's_order": {"agree": 3, "disagree": 0}, "mean_difference": -0.333, "mean_absolute_difference_as_percent_of_the_mean_size": 12.9, "mean_absolute_difference_in_changes_between_members_as_percent_of_their_mean_size": 12.2}, "r²SCAN against HSE06": {"on_each_member's_sign": {"agree": 3, "disagree": 0}, "on_each_pair's_order": {"agree": 3, "disagree": 0}, "mean_difference": -0.397, "mean_absolute_difference_as_percent_of_the_mean_size": 15.4, "mean_absolute_difference_in_changes_between_members_as_percent_of_their_mean_size": 2.7}}}, {"quantity": "the formation energy of charge +1, in eV, from the site with its H, with atoms exchanged with their elements and the Fermi level at the valence edge of 4H-SiC", "methods_and_checks": ["Plane-wave PAW DFT, with waves that fade out about a cutoff of 510 eV and end at 561, the one k-point (¼, ¼, ¼) and 0.01 eV of Gaussian smearing. The meta-GGA r²SCAN and the screened hybrid HSE06 each relaxed all the atoms, at a fixed lattice. Each cell is a periodic stack of 200 to 350 atoms or so, and a charge's images are corrected for in a model of layered dielectrics. Each charge has the lowest form that a search found near that site with the charge kept at the defect. Where a level lies outside the stack's gap, one of its charges is only metastable, and may lie several eV over a form that gives its carrier to the bands. A layer's band edges are calculated apart, in the same functional on a k-mesh, and lined up by the potential at its inner atoms. They are the bulk material's, and lack a thin layer's confinement, though a monolayer's are those of the lone sheet. A crystal's have r²SCAN's shift from spin–orbit coupling, which nothing else has, and a glass's lie in the tails of its bands. Against 10 measured levels of dangling bonds at Si and SiC under SiO₂, HSE06 was 0.58 eV off on average (28% of the gap). That failed our check, as it did no better between like cases than predicting no change. On Si its +1/0 levels were on average 0.31 eV too low (28%), and its 0/−1 levels 0.13 eV too high (12%). On SiC those of a C adatom over a second-layer C, which may not be the measured centre, were 2.01 eV too high (62%). On the hollow site, which was tried afterwards, its +1/0 level was 0.43 eV too low (13%), and its 0/−1 level 0.92 eV too high (28%). Against 46 measured levels of main-group defects in bulk crystals, placed in the middle of such stacks' channels, HSE06 gave a value for 43, and was 0.13 eV off on average (7% of the gap). That missed our marks, but beat predicting no change between like cases. Against 24 measured levels of transition metals placed likewise, HSE06 was 0.18 eV off on average (13% of the gap). That passed our check. Against 9 measured levels in insulators, which are less surely assigned, HSE06 gave a value for 7, and was 0.54 eV off on average (8% of the insulator's calculated gap), mostly too low. That missed our marks, but beat predicting no change between like cases. Against 36 measured valence offsets at insulators, HSE06 was 0.73 eV off on average (36% of their size), mostly too low. That missed our marks, but beat predicting no change between like cases. HSE06's isotropic hyperfine couplings were a median of 22% from 9 measured ones. That missed our marks, but beat predicting no change between like cases."], "members": [{"member": "a dangling bond on C, backed by three Si (a C adatom over a second-layer C), 0.4 Å into the amorphous SiO₂ from interface 1, the Si face, (0001), of 4H-SiC under nitrided SiO₂ (at H182)", "HSE06": -0.17, "HISS": -0.5, "r²SCAN": 0.17}, {"member": "a dangling bond on C, backed by three Si, 1.0 Å into the 4H-SiC from interface 2, the C face, (000-1), of 4H-SiC under nitrided SiO₂ (at H184)", "HSE06": 2.26, "HISS": 2.25}, {"member": "a dangling bond on Si, backed by three C, 0.7 Å into the 4H-SiC from interface 1, the Si face, (0001), of 4H-SiC under nitrided SiO₂ (at H183)", "HSE06": 0.05, "HISS": -0.15, "r²SCAN": 0.49}], "agreement": {"margin": 0.05, "all methods": {"on_each_member's_sign": {"agree": 1, "disagree": 2}, "on_each_pair's_order": {"agree": 3, "disagree": 0}}, "HISS against HSE06": {"on_each_member's_sign": {"agree": 2, "disagree": 0, "too_close_to_tell": 1}, "on_each_pair's_order": {"agree": 3, "disagree": 0}, "mean_difference": -0.18, "mean_absolute_difference_as_percent_of_the_mean_size": 21.8, "mean_absolute_difference_in_changes_between_members_as_percent_of_their_mean_size": 13.2}, "r²SCAN against HSE06": {"on_each_member's_sign": {"agree": 0, "disagree": 1, "too_close_to_tell": 1}, "on_each_pair's_order": {"agree": 1, "disagree": 0}, "mean_difference": 0.39, "mean_absolute_difference_as_percent_of_the_mean_size": 354.5, "mean_absolute_difference_in_changes_between_members_as_percent_of_their_mean_size": 45.5}}}, {"quantity": "the formation energy of charge 0, in eV, from the site with its H, with atoms exchanged with their elements", "methods_and_checks": ["Plane-wave PAW DFT, with waves that fade out about a cutoff of 510 eV and end at 561, the one k-point (¼, ¼, ¼) and 0.01 eV of Gaussian smearing. The meta-GGA r²SCAN and the screened hybrid HSE06 each relaxed all the atoms, at a fixed lattice. Each cell is a periodic stack of 200 to 350 atoms or so, and a charge's images are corrected for in a model of layered dielectrics. Each charge has the lowest form that a search found near that site with the charge kept at the defect. Where a level lies outside the stack's gap, one of its charges is only metastable, and may lie several eV over a form that gives its carrier to the bands. A layer's band edges are calculated apart, in the same functional on a k-mesh, and lined up by the potential at its inner atoms. They are the bulk material's, and lack a thin layer's confinement, though a monolayer's are those of the lone sheet. A crystal's have r²SCAN's shift from spin–orbit coupling, which nothing else has, and a glass's lie in the tails of its bands. Against 10 measured levels of dangling bonds at Si and SiC under SiO₂, HSE06 was 0.58 eV off on average (28% of the gap). That failed our check, as it did no better between like cases than predicting no change. On Si its +1/0 levels were on average 0.31 eV too low (28%), and its 0/−1 levels 0.13 eV too high (12%). On SiC those of a C adatom over a second-layer C, which may not be the measured centre, were 2.01 eV too high (62%). On the hollow site, which was tried afterwards, its +1/0 level was 0.43 eV too low (13%), and its 0/−1 level 0.92 eV too high (28%). Against 46 measured levels of main-group defects in bulk crystals, placed in the middle of such stacks' channels, HSE06 gave a value for 43, and was 0.13 eV off on average (7% of the gap). That missed our marks, but beat predicting no change between like cases. Against 24 measured levels of transition metals placed likewise, HSE06 was 0.18 eV off on average (13% of the gap). That passed our check. Against 9 measured levels in insulators, which are less surely assigned, HSE06 gave a value for 7, and was 0.54 eV off on average (8% of the insulator's calculated gap), mostly too low. That missed our marks, but beat predicting no change between like cases. Against 36 measured valence offsets at insulators, HSE06 was 0.73 eV off on average (36% of their size), mostly too low. That missed our marks, but beat predicting no change between like cases. HSE06's isotropic hyperfine couplings were a median of 22% from 9 measured ones. That missed our marks, but beat predicting no change between like cases."], "members": [{"member": "a dangling bond on C, backed by three Si (a C adatom over a second-layer C), 0.4 Å into the amorphous SiO₂ from interface 1, the Si face, (0001), of 4H-SiC under nitrided SiO₂ (at H182)", "HSE06": 2.36, "HISS": 2.4, "r²SCAN": 2.23}, {"member": "a dangling bond on C, backed by three Si, 1.0 Å into the 4H-SiC from interface 2, the C face, (000-1), of 4H-SiC under nitrided SiO₂ (at H184)", "HSE06": 2.05, "HISS": 2.07, "r²SCAN": 1.94}, {"member": "a dangling bond on Si, backed by three C, 0.7 Å into the 4H-SiC from interface 1, the Si face, (0001), of 4H-SiC under nitrided SiO₂ (at H183)", "HSE06": 1.59, "HISS": 1.66, "r²SCAN": 1.55}], "agreement": {"margin": 0.05, "all methods": {"on_each_member's_sign": {"agree": 3, "disagree": 0}, "on_each_pair's_order": {"agree": 3, "disagree": 0}}, "HISS against HSE06": {"on_each_member's_sign": {"agree": 3, "disagree": 0}, "on_each_pair's_order": {"agree": 3, "disagree": 0}, "mean_difference": 0.0433, "mean_absolute_difference_as_percent_of_the_mean_size": 2.2, "mean_absolute_difference_in_changes_between_members_as_percent_of_their_mean_size": 6.5}, "r²SCAN against HSE06": {"on_each_member's_sign": {"agree": 3, "disagree": 0}, "on_each_pair's_order": {"agree": 3, "disagree": 0}, "mean_difference": -0.0933, "mean_absolute_difference_as_percent_of_the_mean_size": 4.7, "mean_absolute_difference_in_changes_between_members_as_percent_of_their_mean_size": 11.7}}}, {"quantity": "the formation energy of charge −1, in eV, from the site with its H, with atoms exchanged with their elements and the Fermi level at the valence edge of 4H-SiC", "methods_and_checks": ["Plane-wave PAW DFT, with waves that fade out about a cutoff of 510 eV and end at 561, the one k-point (¼, ¼, ¼) and 0.01 eV of Gaussian smearing. The meta-GGA r²SCAN and the screened hybrid HSE06 each relaxed all the atoms, at a fixed lattice. Each cell is a periodic stack of 200 to 350 atoms or so, and a charge's images are corrected for in a model of layered dielectrics. Each charge has the lowest form that a search found near that site with the charge kept at the defect. Where a level lies outside the stack's gap, one of its charges is only metastable, and may lie several eV over a form that gives its carrier to the bands. A layer's band edges are calculated apart, in the same functional on a k-mesh, and lined up by the potential at its inner atoms. They are the bulk material's, and lack a thin layer's confinement, though a monolayer's are those of the lone sheet. A crystal's have r²SCAN's shift from spin–orbit coupling, which nothing else has, and a glass's lie in the tails of its bands. Against 10 measured levels of dangling bonds at Si and SiC under SiO₂, HSE06 was 0.58 eV off on average (28% of the gap). That failed our check, as it did no better between like cases than predicting no change. On Si its +1/0 levels were on average 0.31 eV too low (28%), and its 0/−1 levels 0.13 eV too high (12%). On SiC those of a C adatom over a second-layer C, which may not be the measured centre, were 2.01 eV too high (62%). On the hollow site, which was tried afterwards, its +1/0 level was 0.43 eV too low (13%), and its 0/−1 level 0.92 eV too high (28%). Against 46 measured levels of main-group defects in bulk crystals, placed in the middle of such stacks' channels, HSE06 gave a value for 43, and was 0.13 eV off on average (7% of the gap). That missed our marks, but beat predicting no change between like cases. Against 24 measured levels of transition metals placed likewise, HSE06 was 0.18 eV off on average (13% of the gap). That passed our check. Against 9 measured levels in insulators, which are less surely assigned, HSE06 gave a value for 7, and was 0.54 eV off on average (8% of the insulator's calculated gap), mostly too low. That missed our marks, but beat predicting no change between like cases. Against 36 measured valence offsets at insulators, HSE06 was 0.73 eV off on average (36% of their size), mostly too low. That missed our marks, but beat predicting no change between like cases. HSE06's isotropic hyperfine couplings were a median of 22% from 9 measured ones. That missed our marks, but beat predicting no change between like cases."], "members": [{"member": "a dangling bond on C, backed by three Si (a C adatom over a second-layer C), 0.4 Å into the amorphous SiO₂ from interface 1, the Si face, (0001), of 4H-SiC under nitrided SiO₂ (at H182)", "HSE06": 5.56, "HISS": 6.14, "r²SCAN": 5.0}, {"member": "a dangling bond on C, backed by three Si, 1.0 Å into the 4H-SiC from interface 2, the C face, (000-1), of 4H-SiC under nitrided SiO₂ (at H184)", "HSE06": 3.76, "HISS": 4.21, "r²SCAN": 3.27}, {"member": "a dangling bond on Si, backed by three C, 0.7 Å into the 4H-SiC from interface 1, the Si face, (0001), of 4H-SiC under nitrided SiO₂ (at H183)", "HSE06": 4.42, "HISS": 4.97, "r²SCAN": 3.99}], "agreement": {"margin": 0.05, "all methods": {"on_each_member's_sign": {"agree": 3, "disagree": 0}, "on_each_pair's_order": {"agree": 3, "disagree": 0}}, "HISS against HSE06": {"on_each_member's_sign": {"agree": 3, "disagree": 0}, "on_each_pair's_order": {"agree": 3, "disagree": 0}, "mean_difference": 0.527, "mean_absolute_difference_as_percent_of_the_mean_size": 11.5, "mean_absolute_difference_in_changes_between_members_as_percent_of_their_mean_size": 7.2}, "r²SCAN against HSE06": {"on_each_member's_sign": {"agree": 3, "disagree": 0}, "on_each_pair's_order": {"agree": 3, "disagree": 0}, "mean_difference": -0.493, "mean_absolute_difference_as_percent_of_the_mean_size": 10.8, "mean_absolute_difference_in_changes_between_members_as_percent_of_their_mean_size": 7.2}}}]}